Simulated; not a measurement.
{"formula": "KTlZnF4", "space_group": "I4mm", "property": "spin–orbit splittings at the band edges", "method": {"name": "r²SCAN with spin–orbit coupling", "program": "dft", "known_error": "In our tests on 11 semiconductors with no atom heavier than tellurium, r²SCAN's split-off energies were typically 5% under the measured ones (in Carrier and Wei, arXiv:cond-mat/0403409), while its gaps are usually too narrow, and its spin splittings have had only one test against measurement (Sakano et al., arXiv:1205.3005)."}, "notes": ["The bands, and so the gap, were made self-consistent with spin–orbit coupling, with no atom moved.", "Coordinates of k are in the reciprocal axes of the conventional cell.", "The remaining notes are on the crystal's structure and ground state.", "Without spin–orbit coupling, the gap in r²SCAN of a halide of Tl or Pb is typically about 10% too narrow.", "With spin–orbit coupling a gap in r²SCAN is usually too narrow, so it needn't be nearer the real one than the gap without."], "values": {"r²SCAN_gap_without_the_coupling_eV": 4.44, "r²SCAN_gap_with_the_coupling_eV": 4.19, "valence_top_at": "near k = (0.49, 0, 0.01)", "conduction_bottom_at": "near k = (0.5, 0, 0)", "valence_spin_splitting_meV": 4, "conduction_spin_splitting_meV": 15}, "structure": {"cell": {"a": 4.083, "c": 13.443}, "sites": [["K", "2a", 0, 0, 0], ["Tl", "2a", 0, 0, 0.2941], ["Zn", "2a", 0, 0, 0.6449], ["F", "2a", 0, 0, 0.496], ["F", "2a", 0, 0, 0.7952], ["F", "4b", 0, 0.5, 0.1421]], "relaxed_in": "r²SCAN", "starting_structure": "a calculated one from the Alexandria database"}, "ground_state": {"method": "r²SCAN", "program": "dft", "energy_above_hull_meV_per_atom": 21, "magnetic_order": "none"}, "notes_on_the_results": {"notes": ["Without the coupling, neither edge is a threefold level that lies clear of the other bands, so no split-off energy is given.", "Spins at the valence edge: the band's two branches lie 3.7 meV apart. The edge is a valley away from the k-points at which time reversal makes them meet, so it has no linear coefficient.", "Spins at the conduction edge: the band's two branches lie 15 meV apart. The edge is a valley away from the k-points at which time reversal makes them meet, so it has no linear coefficient. Of such points the band comes nearest to the edge at the zone-boundary point k = (0.5, 0, 0.5), 5.1 meV higher, near which its branches part by 2αk, with α of 0.12 eV Å roughly along [3 0 1], under 0.05 along [0 1 0], and next to nothing at right angles to both."]}, "run_times": {"this_property": ["r²SCAN+SOC single point with band energies (7 atoms, 100 k-points, with a search for the band edges over many further k-points): 11 s on 16 vCPUs (Intel Xeon)."]}}